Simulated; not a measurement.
{"formula": "Y2Ir3Ge5", "space_group": "Ibam", "property": "Mössbauer parameters", "of": {"nucleus": "193Ir"}, "method": {"name": "r²SCAN", "program": "dft", "known_error": "These runs use's own PAW data, which differ from the ground state's."}, "notes": ["Spin–orbit coupling is left out, which can move the gradients at and beside Ir. In our tests it moved some heavy elements' by next to nothing, and Bi's in Bi₂Se₃ by over half.", "Where the asymmetry is near 1, the signs and Vzz's axis say little.", "The line was fitted to shifts from −2.26 to +0.26 mm/s, so one outside that range may be further off."], "structure": {"cell": {"a": 10.2, "b": 11.712, "c": 6.007}, "sites": [["Y", "8j", 0.2252, 0.3662, 0], ["Ir", "4a", 0, 0, 0.25], ["Ir", "8j", 0.1116, 0.642, 0], ["Ge", "4b", 0.5, 0, 0.25], ["Ge", "8g", 0, 0.2239, 0.25], ["Ge", "8j", 0.1612, 0.0986, 0]], "relaxed_in": "r²SCAN", "starting_structure": "a calculated one from the Materials Project"}, "values": {"sites": {"Ir1": {"isomer_shift_mm_per_s": -0.77, "quadrupole_splitting_mm_per_s": 2.73, "Vzz_1e21_V_per_m2": 15.5, "asymmetry": 0.95, "Vzz_axis": "along c"}, "Ir2": {"isomer_shift_mm_per_s": 0.36, "quadrupole_splitting_mm_per_s": -1.11, "Vzz_1e21_V_per_m2": -6.86, "asymmetry": 0.56, "Vzz_axis": "at 41° to its shortest bond (to Ge)"}}, "mean_isomer_shift_mm_per_s": -0.01}, "ground_state": {"method": "r²SCAN", "program": "dft", "energy_above_hull_meV_per_atom": 0, "magnetic_order": "none"}, "notes_on_the_results": {"notes": ["The parameters are for atoms at rest. Velocities are for the γ ray of 73 keV. The splitting has the sign of eQVzz, for the ground level's tabulated quadrupole moment Q of +751 mb (Stone, IAEA, INDC(NDS)-0833, 2021). A site's number counts its element's sites in the structure's order.", "By Löwdin's projections in the DFT code, Ir1's d orbitals hold 8.08 electrons, and dxy + dx²−y² − (dxz + dyz)/2 − dz² is +0.09, with z along the axis of Vzz; Ir2's d orbitals hold 8.11 electrons, and dxy + dx²−y² − (dxz + dyz)/2 − dz² is +0.07, with z along the axis of Vzz. These counts move charge from anions to cations, so they compare only between sites with like neighbours, and to about 0.03 electron. A positive imbalance makes Vzz more positive, but uneven p orbitals, which aren't counted, often outweigh it.", "The isomer shift is against Ir metal, from the density at the nucleus by a straight line that is fitted to the measured shifts of 7 sites. So few sites make the known error itself unsure, and five of them are complex ions, which we calculated in salts of our own choice."]}, "run_times": {"this_property": ["r²SCAN single point with electric field gradients (20 atoms, 576 k-points): 3.3 min on 4 vCPUs (Intel Xeon).", "r²SCAN single point with electric field gradients on a coarser k-mesh as a check (20 atoms, 288 k-points): 3.0 min on 4 vCPUs (Intel Xeon).", "r²SCAN single point (20 atoms, 288 k-points): 25 s on 16 vCPUs (AMD EPYC).", "Together these used 32 vCPU-minutes."]}}